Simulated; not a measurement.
{"formula": "Rb2AgLuCl6", "space_group": "Fm-3m", "property": "electric field gradients and quadrupole couplings", "method": {"name": "r²SCAN+rVV10", "program": "dft", "known_error": "In our tests on 74 crystals, 83 quadrupole couplings of various elements lay typically 10% from the measured ones, and within 25% four times in five, though small ones can be far off."}, "notes": ["The gradients are for atoms at rest. Vzz is the tensor's principal value of largest size. A coupling is the size of eQVzz/h, for the isotope's tabulated quadrupole moment Q (Stone, IAEA, INDC(NDS)-0833, 2021).", "Spin–orbit coupling is left out, which can move the gradients at and beside Lu. In our tests it moved some heavy elements' by next to nothing, and Bi's in Bi₂Se₃ by over half.", "The remaining notes are on the crystal's structure and ground state.", "r²SCAN+rVV10 puts Cu's and Ag's filled d levels too high, so such a compound's gap is typically 1 to 2 eV too narrow, and can close."], "values": {"sites": {"Rb": {"Vzz_1e21_V_per_m2": 0.0}, "Ag": {"Vzz_1e21_V_per_m2": 0.0}, "Lu": {"Vzz_1e21_V_per_m2": 0.0}, "Cl": {"Vzz_1e21_V_per_m2": 5.89, "asymmetry": 0.0, "Vzz_axis": "along ⟨100⟩ (along its bonds to Ag and Lu)", "isotope": "35Cl", "quadrupole_coupling_size_MHz": 11.6, "highest_NQR_line_MHz": 5.82}}}, "structure": {"cell": {"a": 10.451}, "sites": [["Rb", "8c", 0.25, 0.25, 0.25], ["Ag", "4a", 0, 0, 0], ["Lu", "4b", 0.5, 0.5, 0.5], ["Cl", "24e", 0.2554, 0, 0]], "relaxed_in": "r²SCAN+rVV10", "starting_structure": "a calculated one from the Materials Project"}, "ground_state": {"method": "r²SCAN+rVV10", "program": "dft", "energy_above_hull_meV_per_atom": 6, "magnetic_order": "none"}, "notes_on_the_results": {"notes": ["Among the atoms of Cl, Vzz lies along 3 different directions.", "By Löwdin's projections, Cl's p orbital along the axis of Vzz holds 1.79 electrons, and the two across it 1.90 each on average. These counts move charge from anions to cations, so they compare only between sites with like neighbours, and to about 0.03 electron. In our tests an imbalance of under 0.2 electron followed the gradient poorly."]}, "run_times": {"this_property": ["r²SCAN+rVV10 single point with electric field gradients (10 atoms, 5×5×5 k-mesh): 13 s on 4 vCPUs (Intel Xeon).", "r²SCAN+rVV10 single point (10 atoms, 5×5×5 k-mesh): 26 s on 4 vCPUs (Intel Xeon).", "Together these used 2.6 vCPU-minutes."]}}